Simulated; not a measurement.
{"formula": "Ta4GaP", "space_group": "P4/mcc", "property": "relaxed structure and formation energy", "method": {"name": "r²SCAN", "program": "our DFT code", "known_error": "On alloys and other crystals with few anions or none in our tests, it missed measured formation enthalpies by 0.05 eV per atom and volumes by 1.5% on average. Its competing phases and elements may have used any of our builds. Put on one zero, their energies agreed within 0.13 meV per atom in nine of ten, but about one magnetic run in fifty ended in another state."}, "notes": ["A learned potential took the relaxation's first steps, and DFT finished it. No distortion of lower symmetry was looked for, except any that an order of spins or orbitals brings, so the crystal may be unstable against one.", "The values with spin–orbit coupling rest on a further run, with no atom moved. All the others leave it out. In our tests on six compounds, our DFT code and VASP differed by 0.01 eV per atom on average in the coupling's effect on the formation energy.", "The hull is built from a list of measured and predicted phases of these elements, in the same method. Most of those were relaxed by a learned potential and then loosely by DFT, which in a few left the potential's cell as it was.", "In our tests the cohesive energies of 22 transition metals missed by 0.4 eV per atom on average, and a compound carries its elements' errors in proportion.", "The states at the Fermi level are averaged over about 0.1 eV.", "Our list of phases has no other structure of this formula, so none was compared."], "values": {"formation_energy_eV_per_atom": -0.529, "energy_above_hull_meV_per_atom": 50, "cohesive_energy_eV_per_atom": 6.87, "band_gap_eV": 0.0, "states_at_fermi_level_per_eV_per_atom": 0.48, "unenhanced_sommerfeld_coefficient_mJ_per_K2_per_mol_of_atoms": 1.12, "density_g_per_cm3": 14.19, "volume_Å3_per_atom": 16.08, "magnetic_order": "none", "formation_energy_with_spin_orbit_eV_per_atom": -0.543, "band_gap_with_spin_orbit_eV": 0.0, "states_at_fermi_level_with_spin_orbit_per_eV_per_atom": 0.37, "dimensions_of_bonding": 3, "is_polar": false, "nearest_neighbours_Å": {"Ta–P": 2.55, "Ga–Ga": 2.56}, "neighbours": {"Ta": "2 P at 2.55 Å, 2 Ga at 2.71 Å and 11 Ta at 2.82 to 3.38 Å", "Ga": "2 Ga at 2.56 Å and 8 Ta at 2.71 Å", "P": "8 Ta at 2.55 Å and 2 P at 2.56 Å"}, "lowest_mixture_of_other_formulas": [{"formula": "Ta3Ga2", "space_group": "P4/mbm", "share_of_atoms": 0.417, "formation_energy_eV_per_atom": -0.364, "structure_is_from": "the Materials Project"}, {"formula": "Ta3P", "space_group": "P4_2/nbc", "share_of_atoms": 0.333, "formation_energy_eV_per_atom": -0.669, "structure_is_from": "the Materials Project"}, {"formula": "Ta2P", "space_group": "Pnnm", "share_of_atoms": 0.25, "formation_energy_eV_per_atom": -0.817, "structure_is_from": "the Materials Project"}], "energy_above_that_mixture_meV_per_atom": 50}, "structure": {"cell": {"a": 6.138, "c": 5.121}, "sites": [["Ta", "8m", 0.1732, 0.3487, 0], ["Ga", "2a", 0, 0, 0.25], ["P", "2c", 0.5, 0.5, 0.25]], "relaxed_in": "r²SCAN", "before_relaxation": {"source": "a calculated one from the Alexandria database", "space_group": "P4/mcc", "cell": {"a": 6.177, "c": 5.146}, "sites": [["Ta", "8m", 0.1729, 0.3488, 0], ["Ga", "2a", 0, 0, 0.25], ["P", "2c", 0.5, 0.5, 0.25]]}}, "notes_on_the_results": {"notes": ["The formation energy is relative to bcc Ta, α-Ga and black P (measured enthalpies usually start from red P or else from white P, which lies higher).", "No lower state came from starting with parallel spins."]}, "run_times": {"relaxation_and_ground_state": ["The learned potential PET-MAD, first guess at the structure, which DFT may not use (12 atoms): 17 s on 4 vCPUs (Intel Xeon).", "Our DFT code, r²SCAN single point, 5 runs (12 atoms): from 8 s (160 k-points, light settings) to 21 s (448 k-points) on 4 vCPUs (AMD EPYC), summing to 75 s.", "Our DFT code, r²SCAN relaxation (12 atoms, 180 k-points, 6 steps): 16 s on 16 vCPUs (AMD EPYC).", "Our DFT code, r²SCAN single point with band energies (12 atoms, 250 k-points, bands at 138 k-points): 10 s on 16 vCPUs (AMD EPYC).", "Our DFT code, r²SCAN single point with density of states (12 atoms, 108 k-points, 864-point k-mesh for the density of states): 21 s on 4 vCPUs (AMD EPYC).", "Our DFT code, r²SCAN+SOC single point with density of states (12 atoms, 108 k-points, 864-point k-mesh for the density of states): 18 s on 16 vCPUs (AMD EPYC).", "Together these used 19 vCPU-minutes."]}}